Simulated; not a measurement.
{"formula": "Ca2Pd3In", "space_group": "R-3m", "property": "electric field gradients and quadrupole couplings", "method": {"name": "r²SCAN", "program": "our DFT code", "known_error": "In our tests on 74 crystals, 83 quadrupole couplings of various elements lay typically 10% from the measured ones, and within 25% four times in five, though small ones can be far off."}, "notes": ["The gradients are for atoms at rest. Vzz is the tensor's principal value of largest size. A coupling is the size of eQVzz/h, for the isotope's tabulated quadrupole moment Q (Stone, IAEA, INDC(NDS)-0833, 2021).", "Spin–orbit coupling is left out, which can move the gradients at and beside In. In our tests it moved some heavy elements' by next to nothing, and Bi's in Bi₂Se₃ by over half.", "The gradient at Pd is what is left of large parts that cancel. In our repeats of gradients over 0.3 × 10²¹ V/m² that passed our other checks, our DFT code's and VASP's sizes differed by over a quarter at 3 of 36 sites of Pd and 12 of 55 of Pt."], "caution": "Some of these results are doubtful; see the notes after them.", "structure": {"cell": {"a": 5.712, "c": 12.905}, "sites": [["Ca", "6c", 0, 0, 0.3733], ["Pd", "9d", 0.5, 0, 0.5], ["In", "3a", 0, 0, 0]], "relaxed_in": "r²SCAN", "starting_structure": "a calculated one from the Alexandria database"}, "values": {"sites": {"Ca": {"Vzz_1e21_V_per_m2": 0.22, "asymmetry": 0.0, "isotope": "43Ca", "quadrupole_coupling_size_MHz": 0.222, "highest_NQR_line_MHz": 0.047}, "Pd": {"Vzz_1e21_V_per_m2": -10.0, "asymmetry": 0.41, "isotope": "105Pd", "quadrupole_coupling_size_MHz": 160, "highest_NQR_line_MHz": 46.5}, "In": {"Vzz_1e21_V_per_m2": -11.4, "asymmetry": 0.0, "Vzz_axis": "along c", "isotope": "115In", "quadrupole_coupling_size_MHz": 213, "highest_NQR_line_MHz": 35.5}}}, "ground_state": {"method": "r²SCAN", "program": "our DFT code", "energy_above_hull_meV_per_atom": 0, "magnetic_order": "none"}, "notes_on_the_results": {"notes": ["By Löwdin's projections, In's p orbital along the axis of Vzz holds 0.90 electrons, and the two across it 0.84 each on average. These counts move charge from anions to cations, so they compare only between sites with like neighbours, and to about 0.03 electron. In our tests an imbalance of under 0.2 electron followed the gradient poorly.", "At Ca and Pd, a coarser mesh of k-points may change the gradient by up to a quarter, or by 0.04 × 10²¹ V/m² where it is small."]}, "run_times": {"this_property": ["Our DFT code, r²SCAN single point with electric field gradients (6 atoms, 15×15×15 k-mesh): 15 s on 16 vCPUs (AMD EPYC).", "Our DFT code, r²SCAN single point with electric field gradients (6 atoms, 12×12×12 k-mesh): 28 s on 4 vCPUs (AMD EPYC).", "Our DFT code, r²SCAN single point (6 atoms, 9×9×9 k-mesh): 17 s on 4 vCPUs (AMD EPYC).", "Together these used 7.0 vCPU-minutes."]}}